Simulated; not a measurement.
{"formula": "Rb3KAu2Sb2", "space_group": "Pm", "property": "spin–orbit splittings at the band edges", "method": {"name": "r²SCAN with spin–orbit coupling", "program": "dft", "known_error": "In our tests on 11 semiconductors with no atom heavier than tellurium, r²SCAN's split-off energies were typically 5% under the measured ones (in Carrier and Wei, arXiv:cond-mat/0403409), while its gaps are usually too narrow, and its spin splittings have had only one test against measurement (Sakano et al., arXiv:1205.3005)."}, "notes": ["The bands, and so the gap, were made self-consistent with spin–orbit coupling, with no atom moved.", "Coordinates of k are in the reciprocal axes of the conventional cell.", "The remaining notes are on the crystal's structure and ground state.", "The gap in r²SCAN+rVV10 is typically 20 to 30% too narrow, by our tests."], "structure": {"cell": {"a": 6.488, "b": 6.695, "c": 6.891, "beta": 107.61}, "sites": [["Rb", "1a", 0, 0, 0], ["Rb", "1a", 0.3498, 0, 0.6753], ["Rb", "1b", 0.0325, 0.5, 0.3111], ["K", "1b", 0.6866, 0.5, 0.6359], ["Au", "2c", 0.5139, 0.2517, 0.1619], ["Sb", "1a", 0.7675, 0, 0.4255], ["Sb", "1b", 0.2692, 0.5, 0.8866]], "relaxed_in": "r²SCAN+rVV10", "starting_structure": "a calculated one from the Open Quantum Materials Database"}, "values": {"r²SCAN_gap_without_the_coupling_eV": 1.31, "r²SCAN_gap_with_the_coupling_eV": 1.23, "valence_top_at": "near k = (0, 0.08, 0)", "conduction_bottom_at": "Γ", "valence_spin_splitting_meV": 7, "valence_spin_splitting_coefficient_α_eV_Å": 0.05, "conduction_spin_splitting_meV": 0, "conduction_spin_splitting_coefficient_α_eV_Å": 0.2}, "ground_state": {"method": "r²SCAN+rVV10", "program": "dft", "energy_above_hull_meV_per_atom": 3, "magnetic_order": "none"}, "notes_on_the_results": {"notes": ["Without the coupling, neither edge is a threefold level that lies clear of the other bands, so no split-off energy is given.", "Spins at the valence edge: the band's two branches lie 6.8 meV apart. The edge lies 0.078 Å⁻¹ from Γ, where time reversal makes them meet, and 1.3 meV higher than the band there. Near Γ they part by 2αk, with a linear coefficient α of 0.05 eV Å roughly across [3 0 −1] and next to nothing along it. The spins turn the opposite way to k as k goes round the point, in Dresselhaus's pattern. Their component along any one axis makes up at most 54% of their squared length, with each direction of k weighted by its splitting squared. Rashba's pattern makes up 1% of the spins' squared length, with the same weights.", "Spins at the conduction edge: the band's two branches lie within 1 meV of each other. Near Γ they part by 2αk, with a linear coefficient α of 0.20 eV Å along [0 1 0], 0.11 roughly along [2 0 1], and next to nothing at right angles to both. The spins mix Rashba's pattern with Dresselhaus's. Their component along any one axis makes up at most 78% of their squared length, with each direction of k weighted by its splitting squared. Rashba's pattern makes up 65% of the spins' squared length, with the same weights."]}, "run_times": {"this_property": ["r²SCAN single point, 2 runs (8 atoms): 9 s (36 k-points) and 27 s (150 k-points) on 4 vCPUs (Intel Xeon).", "r²SCAN single point with band energies, 2 runs (8 atoms, 36 k-points): 12 s (bands at 10 k-points) and 74 s (bands at 88 k-points) on 4 vCPUs (Intel Xeon).", "r²SCAN+SOC single point with band energies (8 atoms, 36 k-points, with a search for the band edges over many further k-points): 82 s on 16 vCPUs (Intel Xeon).", "Together these used 30 vCPU-minutes."]}}